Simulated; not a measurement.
{"formula": "La2RuPt3As4", "space_group": "P-4m2", "property": "altermagnetism and spin splitting", "method": {"name": "r²SCAN", "program": "dft", "known_error": "Its classing of a given order agreed with a second analysis for all 137 antiferromagnets in our tests, so it is as sure as the calculated order and structure."}, "notes": ["In the calculated order, spins are opposed in all of the Ru–Ru pairs at 4.39 Å and in none at 6.21 Å. The real crystal's pattern can be another.", "The values leave out spin–orbit coupling.", "The remaining notes are on the crystal's structure and ground state.", "The magnetic orders were compared without spin–orbit coupling, which is strong on Ru, and can change which is lowest.", "r²SCAN can give a metal moments that are too large, or that the real one lacks, and can choose the wrong order."], "structure": {"cell": {"a": 4.389, "c": 10.086}, "sites": [["La", "2g", 0, 0.5, 0.2494], ["Ru", "1a", 0, 0, 0], ["Pt", "1b", 0.5, 0.5, 0], ["Pt", "2g", 0, 0.5, 0.6213], ["As", "1c", 0.5, 0.5, 0.5], ["As", "1d", 0, 0, 0.5], ["As", "2g", 0, 0.5, 0.8689]], "relaxed_in": "r²SCAN", "starting_structure": "a calculated one from the Alexandria database"}, "values": {"is_altermagnet": false, "largest_spin_moment_within_a_sphere_μB": 0.73}, "ground_state": {"method": "r²SCAN", "program": "dft", "energy_above_hull_meV_per_atom": 101, "magnetic_order": "antiferromagnetic"}, "notes_on_the_results": {"notes": ["It isn't an altermagnet, since a translation takes one spin's atoms to the other's, which makes the two spins' bands the same at every k-point. None of the orders that were searched is one."]}}